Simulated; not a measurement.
{"formula": "Li2CeN2", "space_group": "P-3m1", "property": "electric field gradients and quadrupole couplings", "method": {"name": "r²SCAN", "program": "dft", "known_error": "In our tests on 74 crystals, 83 quadrupole couplings of various elements lay typically 10% from the measured ones, and within 25% four times in five, though small ones can be far off."}, "notes": ["The gradients are for atoms at rest. Vzz is the tensor's principal value of largest size. A coupling is the size of eQVzz/h, for the isotope's tabulated quadrupole moment Q (Stone, IAEA, INDC(NDS)-0833, 2021).", "Spin–orbit coupling is left out, which can move the gradients at and beside Ce. In our tests it moved some heavy elements' by next to nothing, and Bi's in Bi₂Se₃ by over half.", "The remaining notes are on the crystal's structure and ground state.", "The gap in r²SCAN is typically 20 to 30% too narrow, by our tests."], "structure": {"cell": {"a": 3.575, "c": 5.44}, "sites": [["Li", "2d", "1/3", "2/3", 0.396], ["Ce", "1a", 0, 0, 0], ["N", "2d", "1/3", "2/3", 0.7726]], "relaxed_in": "r²SCAN", "starting_structure": "a calculated one from the Materials Project"}, "values": {"sites": {"Li": {"Vzz_1e21_V_per_m2": -0.1, "asymmetry": 0.0, "isotope": "7Li", "quadrupole_coupling_size_MHz": 0.097, "highest_NQR_line_MHz": 0.048}, "Ce": {"Vzz_1e21_V_per_m2": 15.5, "asymmetry": 0.0}, "N": {"Vzz_1e21_V_per_m2": 0.64, "asymmetry": 0.0, "Vzz_axis": "along c (towards a neighbouring Li)", "isotope": "14N", "quadrupole_coupling_size_MHz": 0.315, "highest_NQR_line_MHz": 0.236}}}, "ground_state": {"method": "r²SCAN", "program": "dft", "energy_above_hull_meV_per_atom": 0, "magnetic_order": "none"}, "notes_on_the_results": {"notes": ["By Löwdin's projections, N's p orbital along the axis of Vzz holds 1.43 electrons, and the two across it 1.44 each on average. These counts move charge from anions to cations, so they compare only between sites with like neighbours, and to about 0.03 electron. In our tests an imbalance of under 0.2 electron followed the gradient poorly."]}, "run_times": {"this_property": ["r²SCAN single point with electric field gradients (5 atoms, 756 k-points): 5 s on 4 vCPUs (AMD EPYC).", "r²SCAN single point (5 atoms, 756 k-points): 6 s on 4 vCPUs (AMD EPYC).", "Together these used 44 vCPU-seconds."]}}